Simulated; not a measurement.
{"formula": "BaO", "space_group": "P6_3/mmc", "property": "lattice thermal conductivity", "of": {"temperature_K": 300}, "method": {"name": "the phonons' Boltzmann equation with three-phonon, four-phonon and isotope scattering, and wave-like tunnelling between branches, on forces from r²SCAN", "program": "The DFT code, phono3py 4.13 and FourPhonon 1.3, with our own scripts for the force constants", "known_error": "In our test of r²SCAN near 300 K on 7 crystals with such strongly damped phonons, it was typically a factor of 1.4 from the measured value, and mostly too low."}, "notes": ["The conductivity is a mean over directions, for the perfect lattice as it is at 0 K, whether or not that survives to this temperature.", "The force constants were fitted to the forces in 44 randomly displaced supercells, with Born charges found by perturbation theory with r²SCAN.", "The strongest bonds set the cubic forces' share, which says little of a loosely held atom.", "The carriers' medians are weighted by the heat that each mode carries, and that of the free path needn't be the product of the other two. These medians follow whichever modes still carry the heat, so more scattering can raise them.", "Branches are counted from the lowest at each wavevector.", "The phonons' mesh has 147 wavevectors, and a listed mode's share of the heat is that of all its equivalent wavevectors together. The modes nearest Γ also stand for the longer waves that the mesh misses, so their shares, and those of the lowest frequencies, depend on the mesh.", "Tunnelling between branches is in the conductivity, and is left out of the shares of the heat and of the medians.", "An element's sites are numbered in the order in which the structure lists them.", "Wavevectors q are in the reciprocal axes of the conventional cell.", "The remaining notes are on the crystal's structure and ground state.", "The gap in r²SCAN is typically 20 to 30% too narrow, by our tests."], "caution": "Some of these results are doubtful; see the notes after them.", "structure": {"cell": {"a": 3.865, "c": 52.048}, "sites": [["Ba", "2a", 0, 0, 0], ["Ba", "2c", "1/3", "2/3", 0.25], ["Ba", "4e", 0, 0, 0.1252], ["Ba", "4f", "1/3", "2/3", 0.0626], ["Ba", "4f", "1/3", "2/3", 0.6874], ["O", "4e", 0, 0, 0.2184], ["O", "4f", "1/3", "2/3", 0.1563], ["O", "4f", "1/3", "2/3", 0.531], ["O", "4f", "1/3", "2/3", 0.5942]], "relaxed_in": "r²SCAN", "starting_structure": "a calculated one from the Materials Project"}, "values": {"conductivity_W_per_m_K": 2.5, "conductivity_by_axis_W_per_m_K": null, "isotopically_pure_conductivity_W_per_m_K": 2.5, "conductivity_in_100_nm_grains_W_per_m_K": 2.3, "frequency_below_which_heat_is_carried_in_100_nm_grains_cm-1": {"50%": 77, "90%": 320}, "percent_of_heat_by_the_lowest_three_branches_in_100_nm_grains": 9, "lattice_thermal_diffusivity_mm2_per_s": 1.4, "isochoric_heat_capacity_MJ_per_m3_K": 1.85, "heat_carriers": {"median_free_path_nm": 4.2, "median_speed_km_per_s": 2.0, "median_lifetime_ps": 2.5, "percent_of_heat_capacity_that_carries_half_the_heat": 5.5}, "frequency_below_which_heat_is_carried_cm-1": {"50%": 71, "90%": 311}, "percent_of_heat_by_frequency_cm-1": {"0 to 50": 26, "50 to 100": 45, "100 to 150": 10, "150 to 200": 3, "200 to 250": 1, "250 to 300": 2, "300 to 350": 5, "350 to 400": 6}, "percent_of_heat_by_branch": {"1": 2, "2": 5, "3": 2, "4": 2, "5": 4, "6": 2, "7 to 96": 83}, "modes_that_carry_the_most_heat": [{"branch": 8, "at": "q = (0, 0, 1/3)", "equivalent_wavevectors": 2, "frequency_cm-1": 21, "speed_km_per_s": 4.8, "lifetime_ps": 47, "percent_of_heat": 5.3}, {"branch": 19, "at": "q = (1/7, 0, 1/3)", "equivalent_wavevectors": 12, "frequency_cm-1": 61, "speed_km_per_s": 3.9, "lifetime_ps": 3.9, "percent_of_heat": 5.2}, {"branch": 18, "at": "q = (1/7, 0, 0)", "equivalent_wavevectors": 6, "frequency_cm-1": 61, "speed_km_per_s": 4.0, "lifetime_ps": 4.0, "percent_of_heat": 3.0}, {"branch": 2, "at": "q = (1/7, 0, 1/3)", "equivalent_wavevectors": 12, "frequency_cm-1": 31, "speed_km_per_s": 1.9, "lifetime_ps": 8.0, "percent_of_heat": 2.6}, {"branch": 5, "at": "q = (0, 0, 1/3)", "equivalent_wavevectors": 2, "frequency_cm-1": 10, "speed_km_per_s": 4.8, "lifetime_ps": 210, "percent_of_heat": 2.4}, {"branch": 15, "at": "q = (0, 0, 1/3)", "equivalent_wavevectors": 2, "frequency_cm-1": 41, "speed_km_per_s": 4.7, "lifetime_ps": 17, "percent_of_heat": 1.9}, {"branch": 20, "at": "q = (1/7, 0, 1/3)", "equivalent_wavevectors": 12, "frequency_cm-1": 63, "speed_km_per_s": 3.5, "lifetime_ps": 4.1, "percent_of_heat": 1.5}, {"branch": 2, "at": "q = (1/7, 0, 0)", "equivalent_wavevectors": 6, "frequency_cm-1": 31, "speed_km_per_s": 1.9, "lifetime_ps": 8.5, "percent_of_heat": 1.5}], "heat_capacity_weighted_anharmonic_linewidth_percent_of_frequency": 7.0, "cubic_forces_at_classical_thermal_displacements_percent_of_harmonic": 18, "four_phonon_percent_of_heat_carrying_phonons_scattering": 14, "tunnelling_percent_of_conductivity": 24}, "measured": ["Measured on BaO (Fm-3m): thermal conductivity 3 W/(m K) (ceramic, 298 K).", "Measured on BaO (Fm-3m): thermal conductivity 3 W/(m K) (300 K, experimental value quoted from Landolt-Börnstein)."], "ground_state": {"method": "r²SCAN", "program": "dft", "energy_above_hull_meV_per_atom": 10, "magnetic_order": "none"}, "notes_on_the_results": {"notes": ["The values by direction aren't settled, since the mesh of phonons is too coarse for them.", "The conductivity would be 14% higher without four-phonon scattering, and 1% lower in the relaxation-time approximation.", "Our own correction for the longest sound waves, which phono3py's mesh samples poorly, has taken 10% off the conductivity.", "The grains' walls are taken to scatter every phonon. The conductivity in grains includes 0.61 W/(m K) of tunnelling, which was calculated again with the walls' scattering added to the modes' widths.", "Tunnelling isn't calculated again for the mean values without four-phonon scattering and with one isotope of each element, but is held at 0.61 W/(m K).", "By the fitted force constants, the lowest optical mode at Γ is 13 cm⁻¹, moving the atoms mostly perpendicular to c, with 90% of its kinetic energy on Ba (37% on Ba5 and 26% on Ba3) and 10% on O; and the lowest mode of the waves that double the cell, at A, is 7 cm⁻¹, moving the atoms mostly perpendicular to c, with 90% of its kinetic energy on Ba (23% on Ba5 and 23% on Ba3) and 10% on O. Under 40 cm⁻¹ the fit can be off by tens of cm⁻¹, and can hide a weak instability. A mode can be low because its atoms are heavy, so these shares needn't show which atom is held most loosely.", "At 300 K its phonons are strongly damped. Heat then also shifts their frequencies, which is left out, and can change the value by a third or more.", "In its harmonic spectrum, by frozen waves, a mode at Γ or on the zone's boundary is too soft, beside the calculation's noise, to be sure of its frequency or that it's real.", "The remaining notes are on the crystal's structure and ground state.", "The crystal's relaxation began in space group Cmcm with 32 atoms in the primitive cell, and ended within 0.03 Å of the higher symmetry of space group P6_3/mmc.", "The crystal lies 10 meV per atom above another structure of this formula, a measured one (COD 9008599) in space group Fm-3m."]}, "run_times": {"this_property": ["Drawing of randomly displaced supercells: 2 s on 4 vCPUs (Intel Xeon).", "r²SCAN single point, 48 runs: from 18 s (96 atoms, 4 k-points) to 69 s (160 atoms, 5 k-points) on 16 vCPUs, summing to 33 min.", "r²SCAN DFPT permittivity and Born charges with their ground state (32 atoms, 49 k-points, further k-points of its own for the field's response): 87 s on 16 vCPUs (AMD EPYC).", "phono3py and FourPhonon, phonon Boltzmann transport with three-phonon scattering and randomly sampled four-phonon processes, after a fit of force constants to given forces (32 atoms, 147 three-phonon q-points): 15 min on 16 vCPUs (AMD EPYC).", "Together these used 13 vCPU-hours."]}}